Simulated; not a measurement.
{"formula": "Cs2EuBr2Cl2", "space_group": "I4/mmm", "property": "Mössbauer parameters", "of": {"nucleus": "151Eu"}, "method": {"name": "r²SCAN+rVV10", "program": "dft", "known_error": "In our tests its isomer shifts missed 26 measured ones by 1.3 mm/s on average, of a range of 14."}, "notes": ["The parameters are for atoms at rest. Velocities are for the γ ray of 21.54 keV. The coupling is eQVzz, for the ground level's tabulated quadrupole moment Q of +903 mb (Stone, IAEA, INDC(NDS)-0833, 2021).", "The isomer shift is against EuF₃, from the density at the nucleus by a straight line that is fitted to the measured shifts of 26 sites. It spreads the shifts of Eu(II) about half as widely again as they are measured. For Eu(III) it has held only in oxides and a fluoride. Beside Cl and Br, r²SCAN left that ion partly divalent, and its shift 4 mm/s too low. We haven't compared this nucleus's calculated couplings with measured ones.", "Spin–orbit coupling is left out, which can move the gradients at and beside Eu. In our tests it moved some heavy elements' by next to nothing, and Bi's in Bi₂Se₃ by over half.", "The gradients are those of the magnetic state, whose order, uneven filling of the orbitals or slight distortion can give a site a gradient or an asymmetry that the structure's symmetry forbids.", "The remaining notes are on the crystal's structure and ground state.", "r²SCAN can make the volume of a compound of divalent Eu 5% too small.", "r²SCAN puts europium's filled 4f states too high, so the real gap may be much wider than r²SCAN's.", "r²SCAN+rVV10 can choose the wrong magnetic order, or give one to a crystal that really has none."], "caution": "The crystal's structure or ground state is in some doubt; see the notes after the results.", "structure": {"cell": {"a": 5.543, "c": 18.004}, "sites": [["Cs", "4e", 0, 0, 0.3622], ["Eu", "2a", 0, 0, 0], ["Br", "4e", 0, 0, 0.1656], ["Cl", "4c", 0, 0.5, 0]], "relaxed_in": "r²SCAN+rVV10", "starting_structure": "a guess, made by putting other elements into another crystal's structure, and relaxing or resizing it with learned potentials"}, "values": {"sites": {"Eu": {"isomer_shift_mm_per_s": -13.0, "quadrupole_coupling_mm_per_s": 3.49, "Vzz_1e21_V_per_m2": 2.77, "asymmetry": 0, "Vzz_axis": "along c (towards a neighbouring Br)"}}}, "ground_state": {"method": "r²SCAN+rVV10", "program": "dft", "energy_above_hull_meV_per_atom": 22, "magnetic_order": "ferromagnetic", "kind_of_order_is_decided_in_this_method": false}, "notes_on_the_results": {"notes": ["No hyperfine field is given, since in our tests at Eu and Gd its contact part was 3 to 8 times the whole measured field.", "The remaining notes are on the crystal's structure and ground state.", "The magnetic order is undecided, since the lowest states are too close to rank with confidence."]}, "run_times": {"this_property": ["r²SCAN+rVV10 single point with electric field gradients (7 atoms, 288 k-points, spin-polarised): 27 s on 16 vCPUs (Intel Xeon)."]}}